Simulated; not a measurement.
{"formula": "WMoRh2", "space_group": "I4/mmm", "property": "relaxed structure and formation energy", "method": {"name": "r²SCAN", "program": "dft", "known_error": "On alloys and other crystals with few anions or none in our tests, it missed measured formation enthalpies by 0.05 eV per atom and volumes by 1.5% on average. Its competing phases and elements may have used any of our builds. Put on one zero, their energies agreed within 0.13 meV per atom in nine of ten, but about one magnetic run in fifty ended in another state."}, "notes": ["A learned potential took the relaxation's first steps, and DFT finished it. No distortion of lower symmetry was looked for, except any that an order of spins or orbitals brings, so the crystal may be unstable against one.", "The values with spin–orbit coupling rest on a further run, with no atom moved. All the others leave it out.", "The hull is built from a list of measured and predicted phases of these elements, in the same method. Most of those were relaxed by a learned potential and then loosely by DFT, which in a few left the potential's cell as it was.", "In our tests the cohesive energies of 22 transition metals missed by 0.4 eV per atom on average, and a compound carries its elements' errors in proportion.", "The states at the Fermi level are averaged over about 0.1 eV.", "The formation energy is relative to bcc W, bcc Mo and fcc Rh.", "Our list of phases has no other structure of this formula, so none was compared."], "values": {"formation_energy_eV_per_atom": -0.173, "energy_above_hull_meV_per_atom": 25, "cohesive_energy_eV_per_atom": 6.29, "band_gap_eV": 0.0, "states_at_fermi_level_per_eV_per_atom": 0.45, "unenhanced_sommerfeld_coefficient_mJ_per_K2_per_mol_of_atoms": 1.06, "density_g_per_cm3": 13.85, "volume_Å3_per_atom": 14.55, "magnetic_order": "none", "formation_energy_with_spin_orbit_eV_per_atom": -0.165, "band_gap_with_spin_orbit_eV": 0.0, "states_at_fermi_level_with_spin_orbit_per_eV_per_atom": 0.45, "dimensions_of_bonding": 3, "is_polar": false, "nearest_neighbours_Å": {"Rh–Rh": 2.73, "W–Mo": 2.73}, "neighbours": {"W": "4 Mo at 2.73 Å and 8 Rh at 2.74 Å [cuboctahedron]", "Mo": "4 W at 2.73 Å and 8 Rh at 2.74 Å [cuboctahedron]", "Rh": "4 Rh at 2.73 Å, 4 W at 2.74 Å and 4 Mo at 2.74 Å [cuboctahedron]"}, "shortest_distances_of_other_pairs_Å": {"W–W": 3.86, "Mo–Mo": 3.86}, "lowest_mixture_of_other_formulas": [{"formula": "WRh2", "space_group": "Pnma", "share_of_atoms": 0.75, "formation_energy_eV_per_atom": -0.264, "structure_is_from": "Alexandria"}, {"formula": "Mo", "share_of_atoms": 0.25}], "energy_above_that_mixture_meV_per_atom": 25}, "structure": {"cell": {"a": 3.864, "c": 7.797}, "sites": [["W", "2a", 0, 0, 0], ["Mo", "2b", 0, 0, 0.5], ["Rh", "4d", 0, 0.5, 0.25]], "relaxed_in": "r²SCAN", "before_relaxation": {"source": "a calculated one from the Alexandria database", "space_group": "I4/mmm", "cell": {"a": 3.892, "c": 7.871}, "sites": [["W", "2a", 0, 0, 0], ["Mo", "2b", 0, 0, 0.5], ["Rh", "4d", 0, 0.5, 0.25]]}}, "notes_on_the_results": {"notes": ["No lower state came from starting with parallel or opposed spins."]}, "run_times": {"relaxation_and_ground_state": ["The learned potential PET-MAD, first guess at the structure, which DFT may not use (4 atoms): 11 s on 4 vCPUs (Intel Xeon).", "r²SCAN single point, 8 runs: from 3 s (4 atoms, 147 k-points, spin-polarised) to 40 s (8 atoms, 300 k-points, spin-polarised, light settings) on 4 vCPUs, summing to 1.8 min.", "r²SCAN relaxation (4 atoms, 800 k-points, 5 steps): 13 s on 4 vCPUs (Intel Xeon).", "r²SCAN relaxation (4 atoms, 3,456 k-points, 4 steps): 9 s on 16 vCPUs (Intel Xeon).", "r²SCAN single point with band energies (4 atoms, 800 k-points, bands at 301 k-points): 8 s on 4 vCPUs (AMD EPYC).", "r²SCAN single point with density of states (4 atoms, 15×15×15 k-mesh): 10 s on 4 vCPUs (AMD EPYC).", "r²SCAN+SOC single point with density of states (4 atoms, 15×15×15 k-mesh): 23 s on 16 vCPUs (Intel Xeon).", "Together these used 19 vCPU-minutes."]}}